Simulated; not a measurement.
{"formula": "PdCuZn", "space_group": "P2_1/m", "property": "orbital make-up of the electronic states", "method": {"name": "r²SCAN, with Löwdin's projections of the states", "program": "our DFT code", "known_error": "In our tests on 61 crystals, our DFT code and VASP agreed within 0.05 eV on a centre and 1 point on a share nine times in ten, but another choice of orbitals often changes a share by 10 to 60% of itself, and typically moves a centre by 0.1 eV, or by 0.3 for an early metal's d and 0.7 for a metal's p."}, "notes": ["Our DFT code projects the states on free atoms' orbitals, made orthogonal by Löwdin's method, and our own script averages over energy, so counts and shares are approximate.", "A shell's centre is the mean energy of the middle 80% of its filled states, over all its element's atoms, and its marks are the means around their 10% and 90% points. Its count includes its share of the bonds, so a formally empty shell has one too.", "In our tests against measurement (in arXiv:1505.05245 and arXiv:2007.11150), r²SCAN put the d states of Zn and Cd 1.6 to 3.2 eV too high.", "Energies are from the Fermi level, and states are counted down to −12 eV, or −17 for Zn 3d. A shell may have gaps between its marks, so its centre is a mean and needn't be a level. Weight in a distant band can pull a mark far out, and the centre too.", "Densities of states are of both spins, and are converged to about 5%, except beside narrow peaks and in dips. Those at the Fermi level are averaged over about 0.1 eV, so beside a steep edge they take in its tail."], "caution": "Some of these results are doubtful; see the notes after them.", "values": {"filled_shells": {"Pd 4d": {"electrons_per_atom": 9.6, "centre_eV": -3.15, "lower_mark_eV": -5.2, "upper_mark_eV": -1.5}, "Cu 3d": {"electrons_per_atom": 9.8, "centre_eV": -2.8, "lower_mark_eV": -4.2, "upper_mark_eV": -1.7}, "Zn 3d": {"electrons_per_atom": 10.0, "centre_eV": -7.49, "lower_mark_eV": -7.8, "upper_mark_eV": -6.8}}, "states_at_the_fermi_level_per_eV_per_atom": 0.34, "mean_states_per_eV_per_atom_in_ranges_from_the_fermi_level": {"−1.5 to 0 eV": 0.48, "−0.3 to 0 eV": 0.36, "0 to 0.3 eV": 0.32, "0 to 1.5 eV": 0.28}, "shares_at_the_fermi_level_percent": {"Pd 4d": 24, "Cu 3d": 10, "Zn 3d": 1, "the rest": 66}, "states_at_the_fermi_level_per_eV_per_atom_of_its_element": {"Pd 4d": 0.24, "Cu 3d": 0.1, "Zn 3d": 0.009}}, "structure": {"cell": {"a": 4.554, "b": 4.374, "c": 4.617, "beta": 120}, "sites": [["Pd", "2e", 0.1813, 0.25, 0.489], ["Cu", "2e", 0.5053, 0.25, 0.1511], ["Zn", "2e", 0.8341, 0.25, 0.8236]], "relaxed_in": "r²SCAN", "starting_structure": "a calculated one from the Alexandria database"}, "ground_state": {"method": "r²SCAN", "program": "our DFT code", "energy_above_hull_meV_per_atom": 105, "magnetic_order": "none"}, "notes_on_the_results": {"notes": ["Within 1.5 eV of the Fermi level the density of states, per eV and atom and averaged over about 0.1 eV, is highest (1.76) at the lower end of that range. Within 1.5 eV of the Fermi level it is lowest (0.25) at +1.25 eV.", "The rest of the states lies in shells that aren't named, such as most elements' outer s, or in no orbital, as between the atoms. At the Fermi level it is so large that the named shells are a poor description. Most metals' empty p shells aren't projected on, so their neighbours' counts and shares take in part of that weight."]}, "run_times": {"this_property": ["Our DFT code, r²SCAN single point with density of states (6 atoms, 648 k-points, 4,335-point k-mesh for the density of states): 26 s on 16 vCPUs (Intel Xeon)."]}}